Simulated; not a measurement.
{"formula": "Ba6Au3F", "space_group": "Cmc2_1", "property": "orbital make-up of the electronic states", "method": {"name": "r²SCAN, with Löwdin's projections of the states", "program": "our DFT code", "known_error": "In our tests on 61 crystals, our DFT code and VASP agreed within 0.05 eV on a centre and 1 point on a share nine times in ten, but another choice of orbitals often changes a share by 10 to 60% of itself, and typically moves a centre by 0.1 eV, or by 0.3 for an early metal's d and 0.7 for a metal's p."}, "notes": ["Our DFT code projects the states on free atoms' orbitals, made orthogonal by Löwdin's method, and our own script averages over energy, so counts and shares are approximate.", "A shell's centre is the mean energy of the middle 80% of its filled states, over all its element's atoms, and its marks are the means around their 10% and 90% points. Its count includes its share of the bonds, so a formally empty shell has one too.", "What a shell has below the lowest energy that is counted, as in the 2s bands of N, O and F, is left out, so its count can be short.", "Energies are from the Fermi level, and states are counted down to −12 eV, or −17 for Ba 5p. A shell may have gaps between its marks, so its centre is a mean and needn't be a level. Weight in a distant band can pull a mark far out, and the centre too.", "Densities of states are of both spins, and are converged to about 5%, except beside narrow peaks and in dips. Those at the Fermi level are averaged over about 0.1 eV, so beside a steep edge they take in its tail.", "The rest of the states lies in shells that aren't named, such as most elements' outer s, or in no orbital, as between the atoms. Most metals' empty p shells aren't projected on, so their neighbours' counts and shares take in part of that weight.", "The empty d shell of Ba is projected on for the shares, and not for the counts.", "The d shell of Ba is wide enough to take in part of the neighbours' states, so its weight at the Fermi level can be too high.", "These states are calculated without spin–orbit coupling, which would split Au 5d and Ba 5p."], "structure": {"cell": {"a": 12.788, "b": 16.067, "c": 7.732}, "sites": [["Ba", "4a", 0, 0.0452, 0], ["Ba", "4a", 0, 0.2206, 0.4473], ["Ba", "8b", 0.1609, 0.2728, 0.9417], ["Ba", "8b", 0.1671, 0.4739, 0.4457], ["Au", "4a", 0, 0.3933, 0.7256], ["Au", "8b", 0.1691, 0.1062, 0.664], ["F", "4a", 0, 0.2029, 0.0991]], "relaxed_in": "r²SCAN", "starting_structure": "a calculated one from the Alexandria database"}, "values": {"filled_shells": {"Ba 5p": {"electrons_per_atom": 6.0, "centre_eV": -14.55, "lower_mark_eV": -14.8, "upper_mark_eV": -14.3}, "Au 5d": {"electrons_per_atom": 9.8, "centre_eV": -4.68, "lower_mark_eV": -4.8, "upper_mark_eV": -4.5}, "F 2p": {"electrons_per_atom": 5.7, "centre_eV": -7.21, "lower_mark_eV": -7.3, "upper_mark_eV": -7.2}}, "states_at_the_fermi_level_per_eV_per_atom": 0.95, "mean_states_per_eV_per_atom_in_ranges_from_the_fermi_level": {"−1.5 to 0 eV": 0.53, "−0.3 to 0 eV": 0.69, "0 to 0.3 eV": 0.8, "0 to 1.5 eV": 1.13}, "shares_at_the_fermi_level_percent": {"Ba 5d": 73, "Au 5d": 1, "the rest": 25}, "states_at_the_fermi_level_per_eV_per_atom_of_its_element": {"Ba 5d": 1.16, "Au 5d": 0.044, "F 2p": 0.029}}, "ground_state": {"method": "r²SCAN", "program": "our DFT code", "energy_above_hull_meV_per_atom": 33, "magnetic_order": "none"}, "notes_on_the_results": {"notes": ["Within 1.5 eV of the Fermi level the density of states, per eV and atom and averaged over about 0.1 eV, is highest (1.59) at +1.30 eV. Unaveraged, it is under 0.002, as in a gap or a very light band, from about −3.63 to −1.28 eV."]}, "run_times": {"this_property": ["Our DFT code, r²SCAN single point with density of states, 2 runs (20 atoms, 80 k-points, 441-point k-mesh for the density of states): 3.0 to 4.5 min each on 16 vCPUs (Intel Xeon).", "Of these, the runs added for the analysis of the shells (methods run: r²SCAN) used 48 vCPU-minutes.", "Of these, the runs added for the analysis of the Fermi level (methods run: r²SCAN) used 72 vCPU-minutes.", "A calculation may also rest on runs that weren't added for it."]}}